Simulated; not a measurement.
{"formula": "Ge3N4", "space_group": "Fd-3m", "property": "cell", "units": {"volume": "Å³ per atom", "a": "Å"}, "notes": ["A calculated cell leaves out zero-point and thermal expansion, unless its method names them.", "The starting structure is a calculated one from the Materials Project, with 14 atoms in the primitive cell.", "A method without structure_from relaxed the crystal itself. Its time sums all of its runs on this crystal, with any search of magnetic orders. A method with structure_from starts from that ground state, whose runs its time leaves out, and so does one with relaxed_again_from, which then relaxes the crystal by its own method. Runs on elements and free atoms, which many crystals share, are mostly left out too. Machines differ, so like runs' times can differ severalfold. K-points are counted before symmetry."], "calculated": {"the local density approximation": [{"method": "LDA", "program": "our DFT code", "values": {"volume": 9.72, "a": 8.165}, "vCPU_hours": 0.048, "longest_run": "Our DFT code, LDA relaxation (14 atoms, 4×4×4 k-mesh, 5 steps): 22 s on 4 vCPUs (AMD EPYC)"}], "GGAs": [{"method": "AM05", "program": "VASP 6.6.1", "values": {"volume": 9.92, "a": 8.22}}, {"method": "BLYP", "program": "our DFT code", "values": {"volume": 10.63, "a": 8.413}, "vCPU_hours": 0.064, "longest_run": "Our DFT code, BLYP relaxation (14 atoms, 4×4×4 k-mesh, 8 steps): 36 s on 4 vCPUs (AMD EPYC)"}, {"method": "PBE", "program": "VASP 6.6.1", "values": {"volume": 10.27, "a": 8.316}}, {"method": "PBE", "program": "our DFT code", "values": {"volume": 10.26, "a": 8.313}, "vCPU_hours": 0.048, "longest_run": "Our DFT code, PBE relaxation (14 atoms, 4×4×4 k-mesh, 5 steps): 21 s on 4 vCPUs (AMD EPYC)"}, {"method": "PBEsol", "program": "our DFT code", "values": {"volume": 9.96, "a": 8.231}, "vCPU_hours": 0.046, "longest_run": "Our DFT code, PBEsol relaxation (14 atoms, 4×4×4 k-mesh, 4 steps): 15 s on 4 vCPUs (AMD EPYC)"}, {"method": "PBEsol", "program": "VASP 6.6.1", "values": {"volume": 9.96, "a": 8.231}}, {"method": "revPBE", "program": "our DFT code", "values": {"volume": 10.4, "a": 8.352}, "vCPU_hours": 0.058, "longest_run": "Our DFT code, revPBE relaxation (14 atoms, 4×4×4 k-mesh, 7 steps): 25 s on 4 vCPUs (AMD EPYC)"}, {"method": "RPBE", "program": "our DFT code", "values": {"volume": 10.46, "a": 8.367}, "vCPU_hours": 0.062, "longest_run": "Our DFT code, RPBE relaxation (14 atoms, 4×4×4 k-mesh, 7 steps): 33 s on 4 vCPUs (AMD EPYC)"}, {"method": "PBEsol, at 300 K with vibrations, on the crystal relaxed again in that", "program": "Our DFT code; the learned potential PET-OMAD; the learned potential PET-MAD; the learned potential PET-OMat", "relaxed_again_from": "r²SCAN", "calculation": "quasi-harmonic phonons", "notes": ["Learned potentials only chose its wavevectors and screened its stability."], "values": {"volume": 10.06}, "details": {"volume": "and 9.96 without them"}, "vCPU_hours": 0.82, "longest_run": "Our DFT code, PBEsol single point (28 atoms, 90 k-points): 21 s on 16 vCPUs (Intel Xeon)"}], "GGAs with dispersion forces": [{"method": "BEEF-vdW", "program": "VASP 6.6.1", "values": {"volume": 10.31, "a": 8.326}}, {"method": "optB86b-vdW", "program": "VASP 6.6.1", "values": {"volume": 10.1, "a": 8.27}}, {"method": "optB88-vdW", "program": "VASP 6.6.1", "values": {"volume": 10.24, "a": 8.308}}, {"method": "PBE+D3", "program": "our DFT code", "values": {"volume": 10.05, "a": 8.257}, "vCPU_hours": 0.044, "longest_run": "Our DFT code, PBE+D3 relaxation (14 atoms, 4×4×4 k-mesh, 5 steps): 17 s on 4 vCPUs (AMD EPYC)"}, {"method": "rev-vdW-DF2", "program": "VASP 6.6.1", "values": {"volume": 10.13, "a": 8.277}}, {"method": "revPBE+D3", "program": "our DFT code", "values": {"volume": 9.99, "a": 8.238}, "vCPU_hours": 0.048, "longest_run": "Our DFT code, revPBE+D3 relaxation (14 atoms, 4×4×4 k-mesh, 4 steps): 18 s on 4 vCPUs (AMD EPYC)"}, {"method": "rVV10", "program": "VASP 6.6.1", "values": {"volume": 10.53, "a": 8.385}}, {"method": "vdW-DF-cx", "program": "VASP 6.6.1", "values": {"volume": 10.0, "a": 8.243}}, {"method": "vdW-DF2", "program": "VASP 6.6.1", "values": {"volume": 11.01, "a": 8.511}}, {"method": "vdW-DF3-opt2", "program": "VASP 6.6.1", "values": {"volume": 10.09, "a": 8.268}}], "meta-GGAs": [{"method": "LAK", "program": "VASP 6.6.1", "values": {"volume": 10.16, "a": 8.288}}, {"method": "MS2", "program": "VASP 6.6.1", "values": {"volume": 9.82, "a": 8.194}}, {"method": "OFR2", "program": "VASP 6.6.1", "values": {"volume": 9.99, "a": 8.239}}, {"method": "revTPSS", "program": "VASP 6.6.1", "values": {"volume": 10.08, "a": 8.266}}, {"method": "r²SCAN", "program": "our DFT code", "values": {"volume": 9.9, "a": 8.215}, "vCPU_hours": 0.036, "longest_run": "Our DFT code, r²SCAN single point (14 atoms, 4×4×4 k-mesh, spin-polarised): 8 s on 4 vCPUs (AMD EPYC)"}, {"method": "r²SCAN", "program": "VASP 6.6.1", "values": {"volume": 9.96, "a": 8.232}}, {"method": "r²SCAN", "program": "ABINIT 10.8.3", "values": {"volume": 10.02, "a": 8.248}}, {"method": "r²SCAN+D3", "program": "our DFT code", "values": {"volume": 9.81, "a": 8.191}, "vCPU_hours": 0.068, "longest_run": "Our DFT code, r²SCAN+D3 relaxation (14 atoms, 4×4×4 k-mesh, 4 steps): 25 s on 4 vCPUs (AMD EPYC)"}, {"method": "r²SCAN+D4", "program": "our DFT code", "values": {"volume": 9.82, "a": 8.193}, "vCPU_hours": 0.067, "longest_run": "Our DFT code, r²SCAN+D4 relaxation (14 atoms, 4×4×4 k-mesh, 4 steps): 20 s on 4 vCPUs (AMD EPYC)"}, {"method": "r²SCAN+rVV10", "program": "our DFT code", "values": {"volume": 9.85, "a": 8.201}, "vCPU_hours": 0.11, "longest_run": "Our DFT code, r²SCAN+rVV10 relaxation (14 atoms, 4×4×4 k-mesh, 4 steps): 43 s on 4 vCPUs (AMD EPYC)"}, {"method": "r²SCAN-L", "program": "VASP 6.6.1", "values": {"volume": 10.02, "a": 8.249}}, {"method": "SCAN", "program": "VASP 6.6.1", "values": {"volume": 9.95, "a": 8.228}}, {"method": "r²SCAN, at 300 K with vibrations", "program": "Our DFT code; the learned potential PET-OMAD; the learned potential PET-MAD; the learned potential PET-OMat", "structure_from": "r²SCAN", "calculation": "quasi-harmonic phonons", "notes": ["Learned potentials only chose its wavevectors and screened its stability."], "values": {"volume": 10.0}, "details": {"volume": "and 9.90 without them"}, "vCPU_hours": 1.3, "longest_run": "Our DFT code, r²SCAN single point (28 atoms, 60 k-points): 59 s on 16 vCPUs (Intel Xeon)"}], "hybrid functionals": [{"method": "B3LYP", "program": "our DFT code", "values": {"volume": 10.12, "a": 8.276}, "vCPU_hours": 0.29, "longest_run": "Our DFT code, B3LYP relaxation (14 atoms, 4×4×4 k-mesh, 5 steps): 29 s on 16 vCPUs (AMD EPYC)"}, {"method": "HSE06", "program": "our DFT code", "values": {"volume": 9.81, "a": 8.191}, "vCPU_hours": 0.26, "longest_run": "Our DFT code, HSE06 relaxation (14 atoms, 4×4×4 k-mesh, 4 steps): 34 s on 16 vCPUs (Intel Xeon)"}, {"method": "HSE06", "program": "VASP 6.6.1", "values": {"volume": 9.81, "a": 8.191}}, {"method": "HSE06+D3", "program": "our DFT code", "values": {"volume": 9.61, "a": 8.134}, "vCPU_hours": 0.41, "longest_run": "Our DFT code, r²SCAN+rVV10 relaxation (14 atoms, 4×4×4 k-mesh, 4 steps): 43 s on 4 vCPUs (AMD EPYC)"}, {"method": "HSEsol", "program": "our DFT code", "values": {"volume": 9.64, "a": 8.143}, "vCPU_hours": 0.44, "longest_run": "Our DFT code, HSEsol relaxation (14 atoms, 4×4×4 k-mesh, 5 steps): 70 s on 16 vCPUs (AMD EPYC)"}, {"method": "PBE0", "program": "our DFT code", "values": {"volume": 9.81, "a": 8.189}, "vCPU_hours": 0.28, "longest_run": "Our DFT code, PBE0 relaxation (14 atoms, 4×4×4 k-mesh, 4 steps): 37 s on 16 vCPUs (Intel Xeon)"}, {"method": "r²SCAN0", "program": "our DFT code", "values": {"volume": 9.64, "a": 8.143}, "vCPU_hours": 0.22, "longest_run": "Our DFT code, r²SCAN0 relaxation (14 atoms, 4×4×4 k-mesh, 4 steps): 27 s on 16 vCPUs (AMD EPYC)"}, {"method": "r²SCANh", "program": "our DFT code", "values": {"volume": 9.79, "a": 8.184}, "vCPU_hours": 0.18, "longest_run": "Our DFT code, r²SCANh relaxation (14 atoms, 4×4×4 k-mesh, 4 steps): 17 s on 16 vCPUs (AMD EPYC)"}], "quantum Monte Carlo and coupled clusters": [{"method": "AFQMC", "program": "Our DFT code; VASP 6.6.1", "structure_from": "r²SCAN", "calculation": "AFQMC on the volume", "qualified_as": {"volume": "in a supercell of 14 atoms, carried to the infinite crystal by the RPA"}, "uncertainty_of_the_calculation": {"volume": 0.11}, "notes": ["Our DFT code calculated the energy by auxiliary-field quantum Monte Carlo (AFQMC) at 8.96, 9.90 and 10.94 Å³ per atom, in a supercell of 14 atoms at one k-point, with a basis made from PBEsol's orbitals. VASP carried it to the infinite crystal by the random-phase approximation (RPA) on Hartree–Fock orbitals. At each volume, r²SCAN relaxed the atoms."], "values": {"volume": 9.91}}]}}